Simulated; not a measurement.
{"material": "TiGe₂ on In₂AsP(110)", "family": "semiconductors under one contact", "design": {"semiconductor": "In2AsP", "face": "(110)", "contact": "TiGe2"}, "name": "TiGe₂ on In₂AsP(110)", "semiconductor": "In2AsP", "semiconductor_face": "(110)", "contact": "TiGe2", "contact_structure": "C54", "contact_space_group": "Fddd", "spin": "none, so any magnetic order is left out", "terminating_element": null, "segregated_element": null, "method": "Periodic cells of alternating semiconductor and contact, each with two interfaces and its own orientation of the contact, which takes the strain. The learned potential PET-MAD chose each cell's endings and arrangement. Our DFT code then relaxed all but the semiconductor's middle in r²SCAN (PAW, 480 eV). A barrier joins r²SCAN's Fermi level to the bulk's HSE06 band edges through the electrostatic potential in that middle, with spin–orbit coupling in the valence edge. It and the interface energy are means of the cell's two interfaces. The interface energy is against the bulk semiconductor and the strained contact, whose strain energy is the learned potential's, at the chemical potentials given, which are in the middle of any range that is left free, and against the pure element for any added atoms. That with no reservoir has each cell at the potentials that favour it least, of those that the two crystals allow with the difference between the two mixed elements held as given. A relaxation has settled once its forces are under 0.12 eV/Å and the next step promises under 0.03 eV, or once they are under 0.35 eV/Å and two steps have gained under 0.03 eV.", "check_against_measurements": {"summary": "The calculated electron barriers were compared with 84 published values, for cleanly laid metals and a few silicides on 16 semiconductors, and their difference between two semiconductors under one contact was 0.42 eV off (root mean square), or 0.38 eV without two partly finished cases. Diamond, SiC, GaN and ZnO were then set aside, as their barriers had been 0.6 to 1.2 eV off in separate checks of changing the contact, and on the other eleven it was 0.30 eV off, against 0.58 eV for predicting none, with barriers that were 0.16 eV too low on average, and nearly 0.4 eV on ZnS, ZnTe and CdTe. The difference between two contacts on one III–V crystal was worse than predicting none, and so was that between two nitrides or other such compounds on Si or Ge. On Ge, counting a later comparison, six of the seven contacts that were calculated under 0.35 eV measure 0.49 to 0.60. The ordered alloys, InAs, GaSb, AlSb, AlP, BP, BAs, BeTe, CdSe, the polar faces of CdS, compound contacts on any of these but Si and Ge, hole barriers, interface energies and the effect of changing the face are unchecked.", "properties": {"electron barrier": {"bar": "missed, with an error in a change of 0.42 eV, against a bar of 0.40 and 1.50 for predicting no change, once two partly finished cases are counted", "least_change_taken_as_resolved": "0.45 eV"}}, "failed": {"a barrier's change between two contacts on one III–V crystal": "an error in a change of 0.22 eV, against a bar of 0.40 and 0.17 for predicting no change", "a barrier's change between two nitrides or other such compounds on Si or Ge": "an error in a change of 0.36 eV, against a bar of 0.40 and 0.26 for predicting no change"}}, "notes": ["arsenic's chemical potential is against its layers as r²SCAN relaxed them, which lie much further apart than in grey arsenic", "every interface is clean and at 0 K; the search lets the outer 3 to 4 Å of each crystal mix, which for a reactive metal can take up most or all of the contact, as that may be only 11 Å thick", "the search is short and can miss the lowest arrangement, and the barriers have no image lowering or band bending", "the k-mesh is shifted to leave out the zone's centre, so states at a band's very edge aren't sampled; a negative barrier means that the Fermi level lies in the band, and its size is rough", "VASP supplied the band edges' small steps from the k-mesh to the true extrema, and the spin–orbit shift", "the two mixed elements' chemical potentials differ as the energies of formation of InAs and InP do, or as nearly as the contact allows", "In₂AsP is an ordered crystal, which stands for the alloy with equal parts"], "caution": "Some of these results are doubtful; see the notes after them.", "electron_barrier_eV": -0.14, "hole_barrier_eV": 0.89, "hse06_band_gap_eV": 0.75, "interface_energy_J_per_m2": 0.98, "interface_energy_with_no_reservoir_J_per_m2": 1.26, "values_are": "means over the cells", "cells_without_a_result": 0, "barrier_standard_error_eV": 0.07, "barrier_standard_error_is": "from the difference between a cell's two interfaces", "chemical_potentials_against_the_elements_eV": {"In": -0.37, "As": -0.39, "P": -0.37, "Ti": -0.6, "Ge": -0.3}, "cells": [{"contact_face": "(100)", "contact_strains_percent": [3.9, -2.3], "area_angstrom2": 76.5, "formula": "As18Ge33In36P19Ti20", "electron_barrier_eV": 0.01, "hole_barrier_eV": 0.74, "interface_energy_J_per_m2": 0.91, "rough_electron_barriers_at_the_semiconductors_upper_and_lower_faces_from_the_field_in_its_middle_eV": [0.11, -0.09], "k_mesh": [4, 2, 1], "largest_force_eV_per_angstrom": 0.046, "relaxation_settled": true, "thickest_mixed_layer_angstrom": 0.1, "contact_atoms": 53, "contact_atoms_over_3.6_angstrom_from_the_semiconductors": 32, "structure_from_the_learned_potential": {"lattice_angstrom": [[0.0, 6.001, 0.0], [-12.744, 0.0, 0.0], [1.168, 2.794, 37.403]], "species": ["Ge", "Ti", "Ti", "Ge", "Ge", "Ge", "Ge", "Ge", "Ge", "Ti", "Ti", "Ge", "Ti", "As", "Ti", "In", "In", "P", "P", "In", "P", "As", "In", "As", "In", "In", "As", "P", "In", "In", "P", "P", "In", "As", "As", "As", "In", "In", "In", "In", "P", "In", "P", "In", "P", "As", "As", "As", "In", "In", "In", "In", "P", "In", "P", "In", "P", "As", "As", "As", "In", "In", "In", "In", "P", "In", "P", "In", "P", "In", "In", "In", "As", "As", "As", "P", "In", "P", "P", "In", "In", "In", "In", "As", "In", "As", "Ti", "Ge", "P", "Ti", "Ge", "Ti", "Ge", "Ti", "Ge", "Ge", "Ge", "Ge", "Ge", "Ti", "Ti", "Ge", "Ge", "Ge", "Ge", "Ge", "Ti", "Ti", "Ti", "Ti", "Ge", "Ge", "Ge", "Ge", "Ge", "Ge", "Ge", "Ge", "Ti", "Ti", "Ti", "Ti", "Ge", "Ge", "Ge", "Ge"], "cartesian_positions_angstrom": [[-1.078, 3.071, -15.77], [-5.456, 5.071, -15.726], [-11.771, 4.993, -15.677], [-9.707, 0.832, -15.446], [-7.488, 3.285, -15.413], [-3.372, 0.847, -15.341], [-7.41, 0.152, -14.478], [-0.936, 0.256, -14.492], [-9.726, 4.045, -14.329], [-11.682, 2.156, -14.42], [-5.469, 2.077, -14.365], [-3.796, 4.157, -13.998], [-2.054, 2.372, -13.387], [-0.13, 4.11, -13.233], [-8.516, 2.072, -13.174], [-8.787, 5.442, -12.013], [-4.257, 0.021, -11.983], [-6.34, 1.786, -11.995], [-10.628, 1.502, -11.931], [-12.642, 5.966, -11.368], [-2.063, 1.342, -11.26], [-4.282, 4.624, -9.676], [-6.283, 2.941, -9.671], [-8.478, 4.415, -9.628], [-10.575, 2.822, -9.614], [-2.179, 3.075, -9.402], [-12.656, 4.398, -9.322], [-6.379, 1.528, -7.506], [-8.466, 0.017, -7.469], [-4.279, 0.052, -7.444], [-10.576, 1.471, -7.444], [-2.148, 1.5, -7.387], [0.01, 0.107, -7.347], [-8.496, 4.501, -5.309], [-4.248, 4.501, -5.309], [-12.744, 4.501, -5.309], [-10.62, 2.953, -5.309], [-6.372, 2.953, -5.309], [-2.124, 2.953, -5.309], [-8.496, 0.047, -3.186], [-10.62, 1.5, -3.186], [-4.248, 0.047, -3.186], [-6.372, 1.5, -3.186], [-12.744, 0.047, -3.186], [-2.124, 1.5, -3.186], [-8.496, 4.501, -1.062], [-4.248, 4.501, -1.062], [-12.744, 4.501, -1.062], [-10.62, 2.953, -1.062], [-6.372, 2.953, -1.062], [-2.124, 2.953, -1.062], [-8.496, 0.047, 1.062], [-10.62, 1.5, 1.062], [-4.248, 0.047, 1.062], [-6.372, 1.5, 1.062], [-12.744, 0.047, 1.062], [-2.124, 1.5, 1.062], [-8.496, 4.501, 3.186], [-4.248, 4.501, 3.186], [-12.744, 4.501, 3.186], [-10.62, 2.953, 3.186], [-6.372, 2.953, 3.186], [-2.124, 2.953, 3.186], [-8.496, 0.047, 5.309], [-10.62, 1.5, 5.309], [-4.248, 0.047, 5.309], [-6.372, 1.5, 5.309], [-12.744, 0.047, 5.309], [-2.124, 1.5, 5.309], [-6.303, 2.969, 7.401], [-2.201, 2.967, 7.378], [-10.628, 2.998, 7.405], [-8.462, 4.489, 7.434], [-0.046, 4.489, 7.442], [-4.255, 4.597, 7.54], [-10.615, 1.383, 9.431], [-8.382, 0.083, 9.522], [-6.299, 1.56, 9.538], [-2.198, 1.497, 9.494], [-0.055, 0.04, 9.558], [-4.269, 5.915, 9.921], [-2.595, 3.438, 11.117], [-6.209, 3.094, 11.634], [-8.59, 4.539, 11.66], [-10.816, 2.423, 11.694], [-0.036, 4.431, 11.733], [-4.328, 5.044, 12.891], [-2.362, 0.77, 12.969], [-6.488, 0.767, 13.045], [-10.636, 4.926, 13.028], [-2.847, 3.107, 13.866], [-7.494, 4.818, 14.118], [-11.761, 0.942, 14.086], [-0.955, 4.966, 14.219], [-9.461, 2.932, 14.278], [-4.687, 1.358, 14.321], [-5.294, 3.913, 15.246], [-9.496, 6.103, 15.192], [-11.726, 3.704, 15.285], [-7.343, 1.864, 15.333], [-1.041, 1.837, 15.406], [-3.06, 5.864, 15.532], [-12.63, 5.868, 16.651], [-6.335, 5.889, 16.633], [-2.101, 3.78, 16.721], [-8.471, 3.901, 16.634], [-10.587, 1.884, 16.745], [-4.201, 1.902, 16.808], [-4.25, 4.821, 17.849], [-10.58, 4.847, 17.897], [-2.053, 0.848, 17.991], [-8.487, 0.833, 17.889], [-12.677, 2.859, 17.971], [-6.347, 2.875, 17.906], [-3.178, 2.899, 19.294], [-9.459, 2.895, 19.207], [-5.266, 0.809, 19.236], [-11.595, 0.82, 19.257], [-1.053, 4.824, 19.25], [-7.397, 4.88, 19.187], [-7.395, 1.859, 20.408], [-1.039, 1.868, 20.485], [-5.36, 3.929, 20.492], [-11.638, 3.834, 20.428], [-3.096, 5.828, 20.584], [-9.408, 5.818, 20.544]]}, "structure_relaxed_in_r2scan": {"lattice_angstrom": [[0.0, 6.001, 0.0], [-12.744, 0.0, 0.0], [1.171, 2.788, 37.315]], "species": ["Ge", "Ti", "Ti", "Ge", "Ge", "Ge", "Ge", "Ge", "Ge", "Ti", "Ti", "Ge", "Ti", "As", "Ti", "In", "In", "P", "P", "In", "P", "As", "In", "As", "In", "In", "As", "P", "In", "In", "P", "P", "In", "As", "As", "As", "In", "In", "In", "In", "P", "In", "P", "In", "P", "As", "As", "As", "In", "In", "In", "In", "P", "In", "P", "In", "P", "As", "As", "As", "In", "In", "In", "In", "P", "In", "P", "In", "P", "In", "In", "In", "As", "As", "As", "P", "In", "P", "P", "In", "In", "In", "In", "As", "In", "As", "Ti", "Ge", "P", "Ti", "Ge", "Ti", "Ge", "Ti", "Ge", "Ge", "Ge", "Ge", "Ge", "Ti", "Ti", "Ge", "Ge", "Ge", "Ge", "Ge", "Ti", "Ti", "Ti", "Ti", "Ge", "Ge", "Ge", "Ge", "Ge", "Ge", "Ge", "Ge", "Ti", "Ti", "Ti", "Ti", "Ge", "Ge", "Ge", "Ge"], "cartesian_positions_angstrom": [[-1.107, 3.018, -15.774], [-5.425, 5.094, -15.663], [-11.801, 4.974, -15.642], [-9.707, 0.836, -15.399], [-7.472, 3.24, -15.434], [-3.336, 0.957, -15.325], [-7.414, 0.115, -14.431], [-0.944, 0.245, -14.444], [-9.683, 3.999, -14.349], [-11.664, 2.138, -14.406], [-5.487, 2.074, -14.351], [-3.802, 4.115, -13.981], [-1.965, 2.478, -13.368], [-0.011, 4.137, -13.184], [-8.509, 2.045, -13.144], [-8.8, 5.409, -12.063], [-4.3, 0.024, -12.015], [-6.312, 1.82, -11.972], [-10.646, 1.536, -11.936], [-12.628, 5.985, -11.32], [-2.092, 1.297, -11.296], [-4.296, 4.625, -9.678], [-6.289, 2.931, -9.648], [-8.481, 4.434, -9.648], [-10.566, 2.825, -9.623], [-2.2, 3.056, -9.462], [-12.673, 4.37, -9.306], [-6.383, 1.517, -7.481], [-8.476, 0.007, -7.482], [-4.271, 0.051, -7.453], [-10.582, 1.469, -7.44], [-2.151, 1.512, -7.4], [0.002, 0.102, -7.36], [-8.496, 4.501, -5.309], [-4.248, 4.501, -5.309], [-12.744, 4.501, -5.309], [-10.62, 2.953, -5.309], [-6.372, 2.953, -5.309], [-2.124, 2.953, -5.309], [-8.496, 0.047, -3.186], [-10.62, 1.5, -3.186], [-4.248, 0.047, -3.186], [-6.372, 1.5, -3.186], [-12.744, 0.047, -3.186], [-2.124, 1.5, -3.186], [-8.496, 4.501, -1.062], [-4.248, 4.501, -1.062], [-12.744, 4.501, -1.062], [-10.62, 2.953, -1.062], [-6.372, 2.953, -1.062], [-2.124, 2.953, -1.062], [-8.496, 0.047, 1.062], [-10.62, 1.5, 1.062], [-4.248, 0.047, 1.062], [-6.372, 1.5, 1.062], [-12.744, 0.047, 1.062], [-2.124, 1.5, 1.062], [-8.496, 4.501, 3.186], [-4.248, 4.501, 3.186], [-12.744, 4.501, 3.186], [-10.62, 2.953, 3.186], [-6.372, 2.953, 3.186], [-2.124, 2.953, 3.186], [-8.496, 0.047, 5.309], [-10.62, 1.5, 5.309], [-4.248, 0.047, 5.309], [-6.372, 1.5, 5.309], [-12.744, 0.047, 5.309], [-2.124, 1.5, 5.309], [-6.296, 2.974, 7.404], [-2.206, 2.977, 7.385], [-10.63, 3.014, 7.407], [-8.46, 4.499, 7.435], [-0.051, 4.504, 7.446], [-4.255, 4.619, 7.544], [-10.63, 1.407, 9.43], [-8.4, 0.101, 9.529], [-6.313, 1.581, 9.546], [-2.213, 1.528, 9.51], [-0.071, 0.073, 9.568], [-4.281, 5.926, 9.959], [-2.616, 3.456, 11.156], [-6.207, 3.12, 11.654], [-8.628, 4.548, 11.664], [-10.764, 2.49, 11.676], [-0.06, 4.503, 11.746], [-4.352, 5.034, 12.877], [-2.35, 0.728, 13.006], [-6.502, 0.705, 12.995], [-10.646, 4.889, 13.104], [-2.902, 3.09, 13.939], [-7.505, 4.776, 14.09], [-11.715, 0.978, 14.094], [-0.925, 4.938, 14.207], [-9.459, 2.862, 14.288], [-4.774, 1.202, 14.376], [-5.274, 3.872, 15.258], [-9.464, 6.023, 15.245], [-11.723, 3.703, 15.298], [-7.315, 1.804, 15.314], [-1.062, 1.818, 15.367], [-3.032, 5.848, 15.555], [-12.628, 5.865, 16.607], [-6.334, 5.85, 16.63], [-2.1, 3.759, 16.728], [-8.42, 3.854, 16.629], [-10.565, 1.85, 16.69], [-4.202, 1.881, 16.767], [-4.235, 4.824, 17.891], [-10.548, 4.844, 17.858], [-2.064, 0.851, 17.984], [-8.464, 0.811, 17.892], [-12.655, 2.869, 17.924], [-6.315, 2.859, 17.901], [-3.143, 2.887, 19.275], [-9.464, 2.863, 19.161], [-5.277, 0.808, 19.198], [-11.622, 0.815, 19.175], [-1.041, 4.816, 19.224], [-7.39, 4.845, 19.173], [-7.37, 1.857, 20.409], [-1.011, 1.864, 20.503], [-5.332, 3.922, 20.464], [-11.618, 3.818, 20.379], [-3.106, 5.837, 20.517], [-9.44, 5.804, 20.465]]}}, {"contact_face": "(111)", "contact_strains_percent": [6.9, -2.2], "area_angstrom2": 102.0, "formula": "As24Ge51In51P29Ti33", "electron_barrier_eV": -0.11, "hole_barrier_eV": 0.86, "interface_energy_J_per_m2": 0.7, "rough_electron_barriers_at_the_semiconductors_upper_and_lower_faces_from_the_field_in_its_middle_eV": [-0.24, 0.03], "k_mesh": [4, 4, 1], "largest_force_eV_per_angstrom": 0.055, "relaxation_settled": true, "thickest_mixed_layer_angstrom": 1.2, "contact_atoms": 84, "contact_atoms_over_3.6_angstrom_from_the_semiconductors": 46, "structure_from_the_learned_potential": {"lattice_angstrom": [[8.496, 6.001, 0.0], [-8.496, 6.001, 0.0], [-0.158, 4.375, 40.962]], "species": ["Ge", "Ge", "Ge", "Ge", "Ge", "Ge", "Ge", "Ge", "Ge", "Ge", "Ti", "Ge", "Ti", "Ge", "Ti", "Ti", "Ti", "Ti", "Ti", "Ti", "Ge", "Ge", "Ge", "P", "P", "P", "Ti", "In", "In", "In", "P", "P", "In", "As", "As", "In", "As", "In", "In", "In", "As", "In", "P", "In", "In", "P", "P", "P", "In", "As", "As", "As", "As", "In", "In", "In", "In", "In", "P", "In", "P", "In", "P", "In", "P", "As", "As", "As", "As", "In", "In", "In", "In", "In", "P", "In", "P", "In", "P", "In", "P", "As", "As", "As", "As", "In", "In", "In", "In", "In", "P", "In", "P", "In", "P", "In", "P", "In", "In", "In", "As", "As", "In", "As", "As", "P", "P", "In", "P", "In", "In", "P", "In", "In", "In", "As", "In", "As", "In", "As", "As", "In", "P", "P", "In", "In", "P", "Ge", "Ti", "Ti", "Ti", "Ti", "P", "Ti", "Ge", "Ti", "Ti", "Ti", "Ge", "Ge", "Ge", "Ge", "Ge", "Ge", "Ge", "Ge", "Ge", "Ge", "Ge", "Ge", "Ge", "Ge", "Ti", "Ti", "Ti", "Ti", "Ti", "Ti", "Ti", "Ti", "Ge", "Ge", "Ge", "Ge", "Ge", "Ge", "Ge", "Ge", "Ge", "Ge", "Ge", "Ge", "Ge", "Ge", "Ge", "Ge", "Ti", "Ti", "Ti", "Ti", "Ti", "Ti", "Ti", "Ti", "Ge", "Ge", "Ge", "Ge"], "cartesian_positions_angstrom": [[1.972, 4.712, -16.519], [-2.293, 7.652, -16.477], [-4.461, 3.19, -16.414], [-0.196, 0.176, -16.409], [4.514, 3.665, -16.272], [0.315, 6.709, -16.117], [-6.034, 5.263, -16.085], [-1.896, 2.184, -16.041], [1.287, 2.17, -15.146], [-2.857, 5.17, -15.093], [-0.225, 4.279, -15.06], [-0.546, 9.711, -14.979], [6.103, 5.61, -14.979], [3.627, 6.669, -14.931], [1.913, 8.677, -14.943], [-4.409, 7.292, -14.903], [3.187, 3.979, -14.08], [-7.328, 5.754, -13.932], [-1.052, 6.916, -13.87], [-3.216, 2.816, -13.814], [-2.731, 9.166, -13.613], [1.508, 5.836, -13.458], [-1.18, 1.008, -13.177], [2.779, 9.98, -13.127], [-5.95, 7.782, -13.065], [-1.506, 4.532, -12.986], [0.437, 2.957, -12.494], [-3.844, 5.905, -12.134], [1.157, 8.071, -11.919], [4.247, 5.39, -11.873], [-1.616, 8.036, -11.793], [5.629, 7.564, -11.638], [0.638, 0.498, -11.012], [-0.033, 4.614, -9.96], [-4.247, 4.655, -9.687], [-2.142, 3.044, -9.569], [4.11, 4.31, -9.488], [2.18, 8.998, -9.491], [1.858, 2.865, -9.483], [-2.101, 9.03, -9.446], [0.047, 10.573, -9.355], [0.052, 5.941, -7.563], [6.323, 7.549, -7.459], [-4.226, 6.055, -7.456], [4.249, 6.019, -7.454], [2.144, 7.475, -7.438], [-2.059, 7.45, -7.44], [-6.38, 7.479, -7.366], [-0.051, 0.146, -7.295], [-4.248, 4.501, -5.309], [0.0, 10.502, -5.309], [0.0, 4.501, -5.309], [4.248, 4.501, -5.309], [2.124, 8.954, -5.309], [-2.124, 8.954, -5.309], [-2.124, 2.953, -5.309], [2.124, 2.953, -5.309], [-4.248, 6.048, -3.186], [2.124, 7.501, -3.186], [0.0, 0.047, -3.186], [-2.124, 7.501, -3.186], [0.0, 6.048, -3.186], [-2.124, 1.5, -3.186], [4.248, 6.048, -3.186], [2.124, 1.5, -3.186], [-4.248, 4.501, -1.062], [0.0, 10.502, -1.062], [0.0, 4.501, -1.062], [4.248, 4.501, -1.062], [2.124, 8.954, -1.062], [-2.124, 8.954, -1.062], [-2.124, 2.953, -1.062], [2.124, 2.953, -1.062], [-4.248, 6.048, 1.062], [2.124, 7.501, 1.062], [0.0, 0.047, 1.062], [-2.124, 7.501, 1.062], [0.0, 6.048, 1.062], [-2.124, 1.5, 1.062], [4.248, 6.048, 1.062], [2.124, 1.5, 1.062], [-4.248, 4.501, 3.186], [0.0, 10.502, 3.186], [0.0, 4.501, 3.186], [4.248, 4.501, 3.186], [2.124, 8.954, 3.186], [-2.124, 8.954, 3.186], [-2.124, 2.953, 3.186], [2.124, 2.953, 3.186], [-4.248, 6.048, 5.309], [2.124, 7.501, 5.309], [0.0, 0.047, 5.309], [-2.124, 7.501, 5.309], [0.0, 6.048, 5.309], [-2.124, 1.5, 5.309], [4.248, 6.048, 5.309], [2.124, 1.5, 5.309], [-2.116, 3.014, 7.365], [-2.137, 8.952, 7.389], [2.1, 2.957, 7.398], [4.224, 4.49, 7.422], [-0.013, 10.48, 7.433], [2.122, 8.946, 7.443], [-4.264, 4.513, 7.485], [0.025, 4.551, 7.512], [6.302, 7.489, 9.423], [-2.074, 7.388, 9.438], [4.178, 6.091, 9.494], [-6.405, 7.44, 9.483], [-0.064, 0.06, 9.515], [-4.259, 6.031, 9.648], [2.14, 7.629, 9.696], [0.1, 6.049, 9.718], [-2.234, 8.985, 11.338], [-2.384, 3.058, 11.4], [4.098, 4.422, 11.496], [2.045, 2.728, 11.649], [-0.081, 10.553, 11.744], [2.233, 9.165, 11.829], [-0.071, 4.332, 11.82], [-4.2, 4.898, 12.066], [-0.224, 0.802, 13.177], [5.384, 7.705, 13.575], [-2.354, 8.041, 13.774], [5.11, 5.112, 13.814], [-5.528, 6.865, 13.984], [1.29, 8.385, 14.147], [-0.944, 4.305, 14.219], [-0.718, 9.907, 14.522], [-2.958, 5.839, 14.553], [1.192, 3.001, 14.579], [3.307, 7.325, 14.804], [2.936, 4.815, 15.464], [-1.667, 1.331, 15.602], [-3.453, 3.382, 15.606], [2.493, 10.156, 15.649], [-3.848, 8.832, 15.671], [0.614, 5.897, 15.697], [-7.706, 6.187, 15.737], [-1.258, 7.749, 15.946], [6.348, 4.762, 16.674], [-4.314, 6.263, 16.746], [-0.019, 3.281, 16.814], [2.166, 7.774, 17.07], [2.493, 2.222, 17.072], [-1.692, 5.295, 17.112], [4.731, 6.798, 17.133], [0.374, 9.72, 17.144], [-2.572, 8.213, 18.127], [1.688, 5.159, 18.064], [-4.643, 3.757, 18.06], [-0.432, 0.701, 18.062], [-0.049, 7.215, 18.468], [4.194, 4.214, 18.271], [-2.148, 2.743, 18.325], [-6.422, 5.737, 18.348], [1.324, 2.66, 19.383], [-2.906, 5.695, 19.412], [-0.811, 10.17, 19.399], [3.493, 7.186, 19.426], [-4.681, 7.678, 19.688], [-0.366, 4.715, 19.706], [1.742, 9.241, 19.722], [5.985, 6.173, 19.648], [-1.264, 7.683, 20.719], [3.011, 4.671, 20.633], [-3.333, 3.185, 20.646], [-7.615, 6.165, 20.66], [-2.932, 9.671, 20.953], [1.305, 6.653, 20.946], [-5.033, 5.167, 20.984], [-0.798, 2.169, 20.942], [0.435, 9.637, 21.971], [4.707, 6.622, 21.918], [-1.69, 5.144, 21.97], [2.566, 2.168, 21.965], [2.995, 8.656, 22.169], [7.244, 5.665, 22.212], [0.854, 4.183, 22.235], [-3.406, 7.18, 22.254], [4.29, 4.115, 23.186], [0.049, 7.115, 23.254], [-6.277, 5.632, 23.251], [-2.011, 2.605, 23.229], [-1.738, 9.123, 23.581], [2.576, 6.143, 23.554], [-3.763, 4.665, 23.599], [0.446, 1.615, 23.557]]}, "structure_relaxed_in_r2scan": {"lattice_angstrom": [[8.496, 6.001, 0.0], [-8.496, 6.001, 0.0], [-0.2, 4.403, 40.912]], "species": ["Ge", "Ge", "Ge", "Ge", "Ge", "Ge", "Ge", "Ge", "Ge", "Ge", "Ti", "Ge", "Ti", "Ge", "Ti", "Ti", "Ti", "Ti", "Ti", "Ti", "Ge", "Ge", "Ge", "P", "P", "P", "Ti", "In", "In", "In", "P", "P", "In", "As", "As", "In", "As", "In", "In", "In", "As", "In", "P", "In", "In", "P", "P", "P", "In", "As", "As", "As", "As", "In", "In", "In", "In", "In", "P", "In", "P", "In", "P", "In", "P", "As", "As", "As", "As", "In", "In", "In", "In", "In", "P", "In", "P", "In", "P", "In", "P", "As", "As", "As", "As", "In", "In", "In", "In", "In", "P", "In", "P", "In", "P", "In", "P", "In", "In", "In", "As", "As", "In", "As", "As", "P", "P", "In", "P", "In", "In", "P", "In", "In", "In", "As", "In", "As", "In", "As", "As", "In", "P", "P", "In", "In", "P", "Ge", "Ti", "Ti", "Ti", "Ti", "P", "Ti", "Ge", "Ti", "Ti", "Ti", "Ge", "Ge", "Ge", "Ge", "Ge", "Ge", "Ge", "Ge", "Ge", "Ge", "Ge", "Ge", "Ge", "Ge", "Ti", "Ti", "Ti", "Ti", "Ti", "Ti", "Ti", "Ti", "Ge", "Ge", "Ge", "Ge", "Ge", "Ge", "Ge", "Ge", "Ge", "Ge", "Ge", "Ge", "Ge", "Ge", "Ge", "Ge", "Ti", "Ti", "Ti", "Ti", "Ti", "Ti", "Ti", "Ti", "Ge", "Ge", "Ge", "Ge"], "cartesian_positions_angstrom": [[1.986, 4.678, -16.466], [-2.276, 7.666, -16.441], [-4.449, 3.155, -16.43], [-0.184, 0.138, -16.366], [4.49, 3.633, -16.231], [0.288, 6.659, -16.12], [-6.031, 5.202, -16.073], [-1.894, 2.158, -16.034], [1.279, 2.139, -15.097], [-2.854, 5.139, -15.131], [-0.206, 4.255, -15.068], [-0.562, 9.662, -14.983], [6.102, 5.591, -14.933], [3.653, 6.64, -14.909], [1.929, 8.633, -14.972], [-4.404, 7.252, -14.885], [3.191, 3.969, -14.004], [-7.298, 5.693, -13.906], [-1.083, 6.925, -13.84], [-3.281, 2.816, -13.833], [-2.759, 9.17, -13.565], [1.478, 5.843, -13.466], [-1.164, 0.997, -13.113], [2.826, 9.953, -13.17], [-5.915, 7.74, -13.039], [-1.457, 4.515, -12.979], [0.459, 3.002, -12.507], [-3.765, 5.807, -12.192], [1.127, 8.084, -11.969], [4.23, 5.484, -11.869], [-1.634, 8.066, -11.782], [5.602, 7.63, -11.632], [0.74, 0.462, -11.044], [-0.066, 4.605, -9.975], [-4.279, 4.698, -9.709], [-2.183, 3.058, -9.548], [4.073, 4.314, -9.513], [2.161, 8.983, -9.527], [1.828, 2.82, -9.52], [-2.128, 9.064, -9.442], [0.038, 10.588, -9.38], [0.052, 5.928, -7.587], [6.314, 7.543, -7.446], [-4.225, 6.069, -7.462], [4.236, 6.011, -7.472], [2.134, 7.482, -7.439], [-2.055, 7.464, -7.434], [-6.374, 7.492, -7.355], [-0.036, 0.146, -7.318], [-4.248, 4.501, -5.309], [0.0, 10.502, -5.309], [0.0, 4.501, -5.309], [4.248, 4.501, -5.309], [2.124, 8.954, -5.309], [-2.124, 8.954, -5.309], [-2.124, 2.953, -5.309], [2.124, 2.953, -5.309], [-4.248, 6.048, -3.186], [2.124, 7.501, -3.186], [0.0, 0.047, -3.186], [-2.124, 7.501, -3.186], [0.0, 6.048, -3.186], [-2.124, 1.5, -3.186], [4.248, 6.048, -3.186], [2.124, 1.5, -3.186], [-4.248, 4.501, -1.062], [0.0, 10.502, -1.062], [0.0, 4.501, -1.062], [4.248, 4.501, -1.062], [2.124, 8.954, -1.062], [-2.124, 8.954, -1.062], [-2.124, 2.953, -1.062], [2.124, 2.953, -1.062], [-4.248, 6.048, 1.062], [2.124, 7.501, 1.062], [0.0, 0.047, 1.062], [-2.124, 7.501, 1.062], [0.0, 6.048, 1.062], [-2.124, 1.5, 1.062], [4.248, 6.048, 1.062], [2.124, 1.5, 1.062], [-4.248, 4.501, 3.186], [0.0, 10.502, 3.186], [0.0, 4.501, 3.186], [4.248, 4.501, 3.186], [2.124, 8.954, 3.186], [-2.124, 8.954, 3.186], [-2.124, 2.953, 3.186], [2.124, 2.953, 3.186], [-4.248, 6.048, 5.309], [2.124, 7.501, 5.309], [0.0, 0.047, 5.309], [-2.124, 7.501, 5.309], [0.0, 6.048, 5.309], [-2.124, 1.5, 5.309], [4.248, 6.048, 5.309], [2.124, 1.5, 5.309], [-2.111, 3.007, 7.382], [-2.123, 8.948, 7.411], [2.098, 2.954, 7.419], [4.231, 4.478, 7.413], [-0.006, 10.489, 7.434], [2.123, 8.938, 7.46], [-4.259, 4.51, 7.469], [0.024, 4.554, 7.509], [6.312, 7.476, 9.43], [-2.068, 7.388, 9.462], [4.19, 6.07, 9.494], [-6.378, 7.446, 9.5], [-0.038, 0.06, 9.535], [-4.251, 6.016, 9.642], [2.155, 7.613, 9.693], [0.106, 6.039, 9.738], [-2.174, 9.02, 11.359], [-2.382, 3.044, 11.418], [4.142, 4.43, 11.521], [2.118, 2.678, 11.727], [-0.031, 10.55, 11.738], [2.269, 9.132, 11.861], [-0.042, 4.262, 11.794], [-4.189, 4.899, 12.045], [-0.27, 0.822, 13.144], [5.376, 7.752, 13.624], [-2.397, 8.063, 13.818], [5.141, 5.161, 13.849], [-5.494, 6.847, 14.01], [1.231, 8.41, 14.189], [-0.89, 4.361, 14.147], [-0.714, 10.021, 14.577], [-2.913, 5.839, 14.599], [1.197, 2.981, 14.589], [3.254, 7.34, 14.779], [2.899, 4.822, 15.392], [-1.652, 1.323, 15.599], [-3.433, 3.392, 15.655], [2.506, 10.169, 15.652], [-3.846, 8.899, 15.706], [0.599, 5.876, 15.732], [-7.674, 6.214, 15.707], [-1.163, 7.803, 15.881], [6.358, 4.794, 16.715], [-4.275, 6.299, 16.779], [-0.021, 3.298, 16.81], [2.167, 7.804, 17.03], [2.494, 2.26, 17.067], [-1.676, 5.3, 17.102], [4.702, 6.808, 17.114], [0.411, 9.76, 17.149], [-2.532, 8.198, 18.079], [1.746, 5.163, 18.064], [-4.634, 3.751, 18.065], [-0.393, 0.725, 18.065], [0.004, 7.218, 18.456], [4.245, 4.233, 18.323], [-2.134, 2.75, 18.319], [-6.39, 5.75, 18.345], [1.309, 2.681, 19.381], [-2.923, 5.71, 19.402], [-0.813, 10.171, 19.383], [3.47, 7.176, 19.4], [-4.689, 7.7, 19.67], [-0.391, 4.721, 19.686], [1.742, 9.234, 19.714], [5.982, 6.203, 19.644], [-1.262, 7.692, 20.7], [2.999, 4.667, 20.655], [-3.356, 3.188, 20.646], [-7.628, 6.176, 20.645], [-2.946, 9.655, 20.917], [1.309, 6.649, 20.925], [-5.06, 5.172, 20.954], [-0.817, 2.184, 20.943], [0.453, 9.635, 21.947], [4.713, 6.62, 21.918], [-1.698, 5.134, 21.956], [2.55, 2.147, 21.944], [2.986, 8.649, 22.18], [7.234, 5.648, 22.188], [0.845, 4.186, 22.239], [-3.406, 7.182, 22.22], [4.259, 4.101, 23.152], [0.015, 7.114, 23.217], [-6.328, 5.626, 23.234], [-2.079, 2.605, 23.23], [-1.742, 9.138, 23.528], [2.545, 6.133, 23.555], [-3.819, 4.653, 23.566], [0.392, 1.618, 23.54]]}}, {"contact_face": "(001)", "contact_strains_percent": [-2.2, -4.0], "area_angstrom2": 102.0, "formula": "As24Ge56In44P24Ti31", "electron_barrier_eV": -0.28, "hole_barrier_eV": 1.03, "interface_energy_J_per_m2": 1.13, "rough_electron_barriers_at_the_semiconductors_upper_and_lower_faces_from_the_field_in_its_middle_eV": [-0.52, -0.04], "k_mesh": [4, 2, 1], "largest_force_eV_per_angstrom": 0.112, "relaxation_settled": true, "thickest_mixed_layer_angstrom": 0.0, "contact_atoms": 87, "contact_atoms_over_3.6_angstrom_from_the_semiconductors": 52, "structure_from_the_learned_potential": {"lattice_angstrom": [[-8.496, 0.0, 0.0], [-4.248, -12.002, 0.0], [0.047, -0.214, 37.541]], "species": ["Ge", "Ge", "Ge", "Ge", "Ge", "Ge", "Ge", "Ti", "Ge", "Ge", "Ti", "Ti", "Ge", "Ti", "Ti", "Ge", "Ti", "Ge", "Ge", "Ge", "Ti", "Ti", "Ge", "Ti", "Ti", "Ge", "P", "P", "Ge", "P", "P", "As", "As", "As", "In", "As", "In", "In", "In", "In", "P", "In", "P", "In", "In", "P", "P", "As", "As", "As", "As", "In", "In", "In", "In", "In", "P", "In", "P", "In", "P", "In", "P", "As", "As", "As", "As", "In", "In", "In", "In", "In", "P", "In", "P", "In", "P", "In", "P", "As", "As", "As", "As", "In", "In", "In", "In", "In", "P", "In", "P", "In", "P", "In", "P", "In", "In", "As", "In", "In", "As", "As", "As", "In", "P", "P", "In", "In", "P", "In", "P", "In", "In", "As", "In", "As", "In", "As", "Ti", "As", "Ge", "Ti", "Ge", "Ge", "Ge", "Ge", "Ti", "Ti", "Ge", "Ti", "Ti", "Ge", "Ge", "Ge", "Ti", "Ti", "Ti", "Ge", "Ti", "Ti", "Ge", "Ge", "Ge", "Ge", "Ge", "Ge", "Ge", "Ge", "Ge", "Ge", "Ge", "Ge", "Ge", "Ge", "Ge", "Ge", "Ge", "Ge", "Ge", "Ti", "Ti", "Ti", "Ti", "Ti", "Ti", "Ti", "Ti", "Ti", "Ti", "Ge", "Ge", "Ge", "Ge", "Ge", "Ge", "Ge", "Ge", "Ge", "Ge"], "cartesian_positions_angstrom": [[-7.119, -1.784, -14.587], [-2.774, -4.142, -14.543], [-1.371, -1.758, -14.563], [-5.672, -4.154, -14.534], [-9.948, -11.349, -14.44], [-9.897, -6.532, -14.507], [-7.035, -6.504, -14.488], [-8.474, -8.956, -14.574], [-11.327, -8.982, -14.545], [-5.637, -8.977, -14.53], [-4.227, -11.351, -14.642], [-4.228, -1.8, -14.488], [-6.973, -11.381, -14.43], [-4.231, -6.552, -14.471], [-8.477, -4.151, -14.342], [-5.902, -1.384, -12.455], [-4.221, -4.022, -12.453], [-9.916, -8.802, -12.442], [-7.033, -8.743, -12.429], [-2.65, -1.55, -12.392], [-8.492, -2.021, -12.238], [-4.219, -8.927, -12.316], [-2.756, -6.498, -12.247], [-8.478, -6.389, -12.226], [-8.47, -11.364, -12.222], [-5.658, -6.478, -12.176], [-6.868, -4.14, -12.096], [-1.592, -4.185, -12.079], [-4.238, -11.467, -12.02], [-10.632, -10.504, -11.086], [-6.32, -10.487, -11.117], [-4.212, -1.457, -9.939], [-4.26, -7.389, -9.826], [-8.477, -1.412, -9.655], [-6.415, -3.049, -9.619], [-8.489, -7.302, -9.678], [-2.025, -3.066, -9.587], [-10.591, -8.828, -9.145], [-6.396, -8.843, -9.138], [-4.244, -0.093, -7.545], [-6.35, -4.485, -7.48], [-4.251, -5.963, -7.49], [-2.136, -4.503, -7.463], [-8.486, -5.921, -7.439], [-4.24, -11.947, -7.433], [-10.581, -10.576, -7.317], [-6.399, -10.584, -7.314], [-8.496, -7.501, -5.309], [-4.248, -7.501, -5.309], [-4.248, -1.5, -5.309], [-8.496, -1.5, -5.309], [-10.62, -9.049, -5.309], [-6.372, -9.049, -5.309], [-6.372, -3.048, -5.309], [-2.124, -3.048, -5.309], [-8.496, -5.954, -3.186], [-10.62, -10.502, -3.186], [-4.248, -5.954, -3.186], [-6.372, -10.502, -3.186], [-8.496, -11.955, -3.186], [-6.372, -4.501, -3.186], [-4.248, -11.955, -3.186], [-2.124, -4.501, -3.186], [-8.496, -7.501, -1.062], [-4.248, -7.501, -1.062], [-4.248, -1.5, -1.062], [-8.496, -1.5, -1.062], [-10.62, -9.049, -1.062], [-6.372, -9.049, -1.062], [-6.372, -3.048, -1.062], [-2.124, -3.048, -1.062], [-8.496, -5.954, 1.062], [-10.62, -10.502, 1.062], [-4.248, -5.954, 1.062], [-6.372, -10.502, 1.062], [-8.496, -11.955, 1.062], [-6.372, -4.501, 1.062], [-4.248, -11.955, 1.062], [-2.124, -4.501, 1.062], [-8.496, -7.501, 3.186], [-4.248, -7.501, 3.186], [-4.248, -1.5, 3.186], [-8.496, -1.5, 3.186], [-10.62, -9.049, 3.186], [-6.372, -9.049, 3.186], [-6.372, -3.048, 3.186], [-2.124, -3.048, 3.186], [-8.496, -5.954, 5.309], [-10.62, -10.502, 5.309], [-4.248, -5.954, 5.309], [-6.372, -10.502, 5.309], [-8.496, -11.955, 5.309], [-6.372, -4.501, 5.309], [-4.248, -11.955, 5.309], [-2.124, -4.501, 5.309], [-6.356, -9.02, 7.384], [-10.628, -9.034, 7.408], [-4.259, -1.568, 7.402], [-2.112, -3.049, 7.394], [-6.399, -3.071, 7.42], [-4.237, -7.474, 7.458], [-8.498, -7.494, 7.467], [-8.5, -1.496, 7.489], [-8.497, -11.94, 9.409], [-10.645, -10.545, 9.506], [-6.417, -10.472, 9.479], [-8.608, -5.896, 9.513], [-4.305, -11.933, 9.609], [-2.141, -4.375, 9.601], [-4.107, -6.006, 9.615], [-6.344, -4.573, 9.66], [-6.328, -2.761, 11.534], [-6.752, -9.074, 11.608], [-4.188, -1.26, 11.698], [-2.087, -2.913, 11.745], [-4.424, -7.579, 11.724], [-10.054, -9.784, 11.852], [-8.489, -1.221, 11.9], [-6.249, -5.847, 11.99], [-8.629, -6.684, 12.068], [-5.532, -4.341, 13.904], [-8.465, -9.029, 14.037], [-11.658, -9.026, 13.959], [-9.785, -11.637, 14.076], [-2.554, -4.336, 14.059], [-6.155, -10.231, 14.112], [-12.498, -11.632, 14.162], [-4.265, -2.023, 14.168], [-10.054, -6.79, 14.169], [-8.314, -4.572, 14.129], [-4.17, -6.582, 14.2], [-7.014, -2.074, 14.296], [-6.861, -6.951, 14.289], [-1.967, -0.906, 14.402], [-8.336, -11.566, 16.266], [-4.164, -4.361, 16.304], [-4.212, -9.183, 16.358], [-9.931, -9.158, 16.204], [-8.436, -6.764, 16.332], [-8.452, -1.945, 16.378], [-9.767, -4.317, 16.292], [-7.009, -9.13, 16.329], [-6.939, -4.421, 16.313], [-11.143, -11.559, 16.36], [-5.547, -6.778, 16.414], [-5.614, -1.964, 16.419], [-2.802, -2.059, 16.437], [-2.77, -6.743, 16.44], [-5.49, -11.538, 16.465], [-7.742, -7.974, 18.578], [-3.485, -5.556, 18.592], [-7.699, -3.207, 18.532], [-3.481, -0.744, 18.564], [-11.933, -10.375, 18.563], [-9.104, -10.328, 18.517], [-4.882, -7.98, 18.599], [-9.122, -5.561, 18.559], [-4.855, -3.166, 18.587], [-0.622, -0.81, 18.598], [-6.276, -0.769, 18.621], [-6.31, -10.354, 18.586], [-10.547, -7.975, 18.604], [-6.298, -5.569, 18.624], [-2.038, -3.187, 18.611], [-6.311, -7.952, 20.802], [-2.041, -5.563, 20.77], [-6.3, -3.181, 20.753], [-2.039, -0.769, 20.763], [-10.535, -10.372, 20.774], [-4.874, -0.751, 20.875], [-4.883, -10.353, 20.75], [-9.122, -7.953, 20.796], [-4.877, -5.555, 20.833], [-9.083, -3.202, 20.807], [-7.715, -10.424, 20.817], [-3.47, -7.936, 20.811], [-7.753, -5.574, 20.84], [-3.46, -3.163, 20.81], [-7.697, -0.774, 20.768]]}, "structure_relaxed_in_r2scan": {"lattice_angstrom": [[-8.496, 0.0, 0.0], [-4.248, -12.002, 0.0], [0.039, -0.187, 37.666]], "species": ["Ge", "Ge", "Ge", "Ge", "Ge", "Ge", "Ge", "Ti", "Ge", "Ge", "Ti", "Ti", "Ge", "Ti", "Ti", "Ge", "Ti", "Ge", "Ge", "Ge", "Ti", "Ti", "Ge", "Ti", "Ti", "Ge", "P", "P", "Ge", "P", "P", "As", "As", "As", "In", "As", "In", "In", "In", "In", "P", "In", "P", "In", "In", "P", "P", "As", "As", "As", "As", "In", "In", "In", "In", "In", "P", "In", "P", "In", "P", "In", "P", "As", "As", "As", "As", "In", "In", "In", "In", "In", "P", "In", "P", "In", "P", "In", "P", "As", "As", "As", "As", "In", "In", "In", "In", "In", "P", "In", "P", "In", "P", "In", "P", "In", "In", "As", "In", "In", "As", "As", "As", "In", "P", "P", "In", "In", "P", "In", "P", "In", "In", "As", "In", "As", "In", "As", "Ti", "As", "Ge", "Ti", "Ge", "Ge", "Ge", "Ge", "Ti", "Ti", "Ge", "Ti", "Ti", "Ge", "Ge", "Ge", "Ti", "Ti", "Ti", "Ge", "Ti", "Ti", "Ge", "Ge", "Ge", "Ge", "Ge", "Ge", "Ge", "Ge", "Ge", "Ge", "Ge", "Ge", "Ge", "Ge", "Ge", "Ge", "Ge", "Ge", "Ge", "Ti", "Ti", "Ti", "Ti", "Ti", "Ti", "Ti", "Ti", "Ti", "Ti", "Ge", "Ge", "Ge", "Ge", "Ge", "Ge", "Ge", "Ge", "Ge", "Ge"], "cartesian_positions_angstrom": [[-7.069, -1.734, -14.638], [-2.769, -4.19, -14.706], [-1.348, -1.744, -14.617], [-5.702, -4.129, -14.694], [-9.957, -11.372, -14.499], [-9.871, -6.526, -14.607], [-7.069, -6.517, -14.599], [-8.474, -8.955, -14.657], [-11.297, -8.99, -14.617], [-5.642, -8.978, -14.604], [-4.228, -11.324, -14.732], [-4.229, -1.82, -14.575], [-6.964, -11.378, -14.504], [-4.218, -6.536, -14.524], [-8.473, -4.166, -14.277], [-5.808, -1.622, -12.486], [-4.233, -4.087, -12.646], [-9.91, -8.889, -12.509], [-7.032, -8.822, -12.497], [-2.653, -1.633, -12.471], [-8.472, -1.972, -12.288], [-4.212, -8.89, -12.401], [-2.632, -6.445, -12.37], [-8.446, -6.49, -12.296], [-8.455, -11.371, -12.303], [-5.757, -6.48, -12.352], [-6.756, -4.06, -12.024], [-1.788, -4.014, -11.946], [-4.125, -11.425, -12.133], [-10.603, -10.565, -11.08], [-6.275, -10.547, -11.178], [-4.234, -1.435, -9.885], [-4.268, -7.333, -9.82], [-8.504, -1.453, -9.651], [-6.415, -3.054, -9.539], [-8.498, -7.305, -9.701], [-2.085, -3.066, -9.482], [-10.622, -8.825, -9.197], [-6.392, -8.862, -9.226], [-4.252, -0.058, -7.561], [-6.361, -4.518, -7.419], [-4.262, -5.978, -7.489], [-2.148, -4.538, -7.392], [-8.497, -5.941, -7.46], [-4.245, -11.951, -7.478], [-10.599, -10.546, -7.328], [-6.397, -10.554, -7.336], [-8.496, -7.501, -5.309], [-4.248, -7.501, -5.309], [-4.248, -1.5, -5.309], [-8.496, -1.5, -5.309], [-10.62, -9.049, -5.309], [-6.372, -9.049, -5.309], [-6.372, -3.048, -5.309], [-2.124, -3.048, -5.309], [-8.496, -5.954, -3.186], [-10.62, -10.502, -3.186], [-4.248, -5.954, -3.186], [-6.372, -10.502, -3.186], [-8.496, -11.955, -3.186], [-6.372, -4.501, -3.186], [-4.248, -11.955, -3.186], [-2.124, -4.501, -3.186], [-8.496, -7.501, -1.062], [-4.248, -7.501, -1.062], [-4.248, -1.5, -1.062], [-8.496, -1.5, -1.062], [-10.62, -9.049, -1.062], [-6.372, -9.049, -1.062], [-6.372, -3.048, -1.062], [-2.124, -3.048, -1.062], [-8.496, -5.954, 1.062], [-10.62, -10.502, 1.062], [-4.248, -5.954, 1.062], [-6.372, -10.502, 1.062], [-8.496, -11.955, 1.062], [-6.372, -4.501, 1.062], [-4.248, -11.955, 1.062], [-2.124, -4.501, 1.062], [-8.496, -7.501, 3.186], [-4.248, -7.501, 3.186], [-4.248, -1.5, 3.186], [-8.496, -1.5, 3.186], [-10.62, -9.049, 3.186], [-6.372, -9.049, 3.186], [-6.372, -3.048, 3.186], [-2.124, -3.048, 3.186], [-8.496, -5.954, 5.309], [-10.62, -10.502, 5.309], [-4.248, -5.954, 5.309], [-6.372, -10.502, 5.309], [-8.496, -11.955, 5.309], [-6.372, -4.501, 5.309], [-4.248, -11.955, 5.309], [-2.124, -4.501, 5.309], [-6.358, -9.045, 7.424], [-10.632, -9.048, 7.424], [-4.266, -1.557, 7.391], [-2.124, -3.047, 7.413], [-6.398, -3.074, 7.447], [-4.241, -7.488, 7.441], [-8.5, -7.515, 7.434], [-8.505, -1.503, 7.46], [-8.507, -11.977, 9.447], [-10.64, -10.559, 9.498], [-6.421, -10.505, 9.51], [-8.613, -5.918, 9.492], [-4.295, -11.96, 9.608], [-2.148, -4.391, 9.591], [-4.127, -6.024, 9.619], [-6.351, -4.609, 9.618], [-6.412, -2.905, 11.628], [-6.727, -9.085, 11.645], [-4.232, -1.375, 11.679], [-2.055, -2.956, 11.773], [-4.363, -7.603, 11.722], [-10.009, -9.704, 11.802], [-8.49, -1.218, 11.911], [-6.264, -5.888, 12.011], [-8.643, -6.699, 12.017], [-5.473, -4.418, 13.963], [-8.52, -9.015, 14.041], [-11.432, -9.07, 14.111], [-9.738, -11.572, 14.104], [-2.639, -4.341, 14.046], [-6.07, -10.088, 14.14], [-12.494, -11.603, 14.204], [-4.295, -1.974, 14.146], [-9.972, -6.697, 14.197], [-8.277, -4.493, 14.116], [-4.134, -6.649, 14.174], [-7.03, -1.984, 14.344], [-6.886, -6.84, 14.298], [-2.029, -0.799, 14.408], [-8.341, -11.529, 16.312], [-4.162, -4.331, 16.315], [-4.219, -9.135, 16.378], [-9.888, -9.136, 16.281], [-8.422, -6.732, 16.352], [-8.471, -1.894, 16.393], [-9.8, -4.28, 16.26], [-6.998, -9.094, 16.324], [-6.932, -4.363, 16.327], [-11.124, -11.547, 16.384], [-5.556, -6.755, 16.399], [-5.592, -1.923, 16.438], [-2.785, -2.03, 16.422], [-2.762, -6.718, 16.45], [-5.493, -11.49, 16.48], [-7.732, -7.946, 18.611], [-3.498, -5.534, 18.592], [-7.706, -3.161, 18.541], [-3.467, -0.747, 18.581], [-11.942, -10.349, 18.587], [-9.089, -10.319, 18.574], [-4.887, -7.938, 18.631], [-9.122, -5.523, 18.565], [-4.852, -3.126, 18.606], [-0.625, -0.759, 18.629], [-6.276, -0.75, 18.652], [-6.324, -10.327, 18.595], [-10.551, -7.942, 18.624], [-6.303, -5.536, 18.625], [-2.028, -3.156, 18.622], [-6.318, -7.93, 20.853], [-2.041, -5.558, 20.763], [-6.308, -3.125, 20.759], [-2.034, -0.744, 20.812], [-10.54, -10.342, 20.806], [-4.868, -0.701, 20.911], [-4.897, -10.318, 20.765], [-9.114, -7.934, 20.814], [-4.905, -5.534, 20.846], [-9.082, -3.158, 20.862], [-7.711, -10.415, 20.862], [-3.482, -7.927, 20.85], [-7.775, -5.53, 20.848], [-3.452, -3.138, 20.822], [-7.706, -0.747, 20.81]]}}, {"contact_face": "(001)", "contact_strains_percent": [-1.5, -4.7], "area_angstrom2": 102.0, "formula": "As25Ge56In48P25Ti31", "electron_barrier_eV": -0.18, "hole_barrier_eV": 0.93, "interface_energy_J_per_m2": 1.16, "rough_electron_barriers_at_the_semiconductors_upper_and_lower_faces_from_the_field_in_its_middle_eV": [-0.12, -0.25], "k_mesh": [4, 2, 1], "largest_force_eV_per_angstrom": 0.063, "relaxation_settled": true, "thickest_mixed_layer_angstrom": 2.5, "contact_atoms": 87, "contact_atoms_over_3.6_angstrom_from_the_semiconductors": 52, "structure_from_the_learned_potential": {"lattice_angstrom": [[-8.496, 0.0, 0.0], [-4.248, -12.002, 0.0], [-0.559, -0.635, 39.453]], "species": ["Ge", "Ge", "Ge", "Ge", "Ge", "Ge", "Ge", "Ge", "Ge", "Ti", "Ti", "Ge", "Ti", "Ti", "Ti", "Ge", "Ge", "P", "Ti", "Ge", "Ti", "Ti", "Ti", "Ge", "Ti", "As", "Ge", "Ge", "Ge", "Ge", "Ge", "Ti", "P", "In", "P", "In", "In", "In", "P", "In", "As", "As", "In", "As", "As", "In", "In", "P", "In", "P", "In", "In", "P", "P", "In", "As", "As", "As", "As", "In", "In", "In", "In", "In", "P", "In", "P", "In", "P", "In", "P", "As", "As", "As", "As", "In", "In", "In", "In", "In", "P", "In", "P", "In", "P", "In", "P", "As", "As", "As", "As", "In", "In", "In", "In", "In", "P", "In", "P", "In", "P", "In", "P", "In", "In", "In", "As", "In", "As", "As", "As", "In", "P", "P", "P", "P", "In", "In", "In", "In", "In", "In", "As", "In", "As", "As", "As", "Ge", "P", "Ge", "Ti", "Ge", "Ti", "Ge", "Ti", "Ti", "Ti", "Ge", "Ge", "Ge", "Ti", "Ti", "Ti", "Ge", "Ti", "Ti", "Ge", "Ge", "Ge", "Ge", "Ge", "Ge", "Ge", "Ge", "Ge", "Ge", "Ge", "Ge", "Ge", "Ge", "Ge", "Ge", "Ge", "Ge", "Ge", "Ti", "Ti", "Ti", "Ti", "Ti", "Ge", "Ge", "Ge", "Ge", "Ge", "Ti", "Ti", "Ti", "Ti", "Ti", "Ge", "Ge", "Ge", "Ge", "Ge"], "cartesian_positions_angstrom": [[-5.342, -9.475, -16.556], [-2.438, -4.64, -16.535], [-6.738, -11.852, -16.572], [-5.475, -4.686, -16.544], [-6.797, -7.086, -16.532], [-10.945, -9.431, -16.48], [-6.799, -2.191, -16.52], [-9.554, -11.957, -16.455], [-1.141, -2.26, -16.441], [-8.195, -4.665, -16.532], [-3.944, -7.053, -16.481], [-9.589, -7.081, -16.43], [-3.935, -2.26, -16.513], [-12.423, -11.862, -16.484], [-8.173, -9.459, -16.506], [-3.903, -4.479, -14.53], [-3.979, -9.756, -14.409], [-7.427, -10.701, -14.505], [-6.279, -8.398, -14.327], [-8.796, -3.446, -14.321], [-1.806, -0.851, -14.317], [-6.176, -3.363, -14.313], [-10.175, -5.825, -14.231], [-7.167, -5.852, -14.281], [-10.024, -10.707, -14.26], [-9.036, -8.278, -14.183], [-7.577, -0.998, -14.151], [-4.469, -1.334, -14.073], [-3.987, -7.107, -13.857], [-2.324, -3.042, -13.002], [-6.084, -9.922, -12.061], [-6.057, -1.363, -12.088], [-6.334, -4.092, -11.817], [-0.21, -0.023, -11.775], [-10.518, -10.85, -11.769], [-8.328, -5.891, -11.763], [-7.987, -11.699, -11.685], [-4.425, -5.888, -11.502], [-2.131, -4.645, -11.371], [-10.536, -9.168, -9.74], [-4.268, -1.458, -9.658], [-8.456, -7.514, -9.668], [-6.329, -9.057, -9.509], [-4.166, -7.573, -9.525], [-8.525, -1.448, -9.537], [-6.416, -3.036, -9.439], [-2.142, -3.01, -9.39], [-10.609, -10.455, -7.489], [-8.511, -6.018, -7.475], [-6.389, -10.527, -7.426], [-4.21, -5.989, -7.427], [-8.534, -11.953, -7.439], [-6.366, -4.557, -7.438], [-2.11, -4.535, -7.373], [-4.225, -11.898, -7.39], [-8.496, -7.501, -5.309], [-4.248, -7.501, -5.309], [-4.248, -1.5, -5.309], [-8.496, -1.5, -5.309], [-10.62, -9.049, -5.309], [-6.372, -9.049, -5.309], [-6.372, -3.048, -5.309], [-2.124, -3.048, -5.309], [-8.496, -5.954, -3.186], [-10.62, -10.502, -3.186], [-4.248, -5.954, -3.186], [-6.372, -10.502, -3.186], [-8.496, -11.955, -3.186], [-6.372, -4.501, -3.186], [-4.248, -11.955, -3.186], [-2.124, -4.501, -3.186], [-8.496, -7.501, -1.062], [-4.248, -7.501, -1.062], [-4.248, -1.5, -1.062], [-8.496, -1.5, -1.062], [-10.62, -9.049, -1.062], [-6.372, -9.049, -1.062], [-6.372, -3.048, -1.062], [-2.124, -3.048, -1.062], [-8.496, -5.954, 1.062], [-10.62, -10.502, 1.062], [-4.248, -5.954, 1.062], [-6.372, -10.502, 1.062], [-8.496, -11.955, 1.062], [-6.372, -4.501, 1.062], [-4.248, -11.955, 1.062], [-2.124, -4.501, 1.062], [-8.496, -7.501, 3.186], [-4.248, -7.501, 3.186], [-4.248, -1.5, 3.186], [-8.496, -1.5, 3.186], [-10.62, -9.049, 3.186], [-6.372, -9.049, 3.186], [-6.372, -3.048, 3.186], [-2.124, -3.048, 3.186], [-8.496, -5.954, 5.309], [-10.62, -10.502, 5.309], [-4.248, -5.954, 5.309], [-6.372, -10.502, 5.309], [-8.496, -11.955, 5.309], [-6.372, -4.501, 5.309], [-4.248, -11.955, 5.309], [-2.124, -4.501, 5.309], [-2.161, -2.978, 7.383], [-6.357, -2.963, 7.38], [-10.627, -9.093, 7.408], [-8.505, -7.581, 7.358], [-6.372, -9.101, 7.428], [-4.254, -7.546, 7.459], [-8.507, -1.452, 7.482], [-4.244, -1.408, 7.543], [-8.577, -5.908, 9.315], [-6.391, -4.554, 9.41], [-2.19, -4.471, 9.476], [-10.543, -10.532, 9.542], [-6.366, -10.44, 9.626], [-4.249, -5.976, 9.553], [-4.222, -11.902, 9.633], [-4.189, -0.016, 9.828], [-10.406, -8.89, 11.458], [-6.443, -8.742, 11.571], [-7.07, -3.74, 11.698], [-8.575, -1.473, 11.743], [-2.236, -3.321, 11.789], [-8.504, -7.022, 11.683], [-4.069, -7.333, 11.927], [-4.309, -1.515, 12.126], [-3.209, -5.537, 13.628], [-10.955, -11.292, 13.694], [-6.188, -10.111, 13.839], [-3.704, -9.205, 13.899], [-5.505, -4.37, 13.893], [-6.51, -1.795, 13.898], [-3.031, -0.427, 13.954], [-8.826, -5.408, 13.888], [-0.334, -0.335, 14.084], [-8.857, -10.179, 14.127], [-9.842, -7.802, 14.186], [-9.084, -2.891, 14.194], [-6.593, -6.697, 14.389], [-10.908, -6.483, 16.201], [-6.601, -8.881, 16.24], [-10.891, -11.27, 16.23], [-5.125, -1.696, 16.151], [-2.276, -1.695, 16.282], [-6.65, -4.099, 16.229], [-8.066, -11.391, 16.248], [-3.766, -4.002, 16.219], [-7.915, -1.686, 16.243], [-9.584, -4.166, 16.265], [-5.033, -6.501, 16.299], [-9.414, -8.948, 16.356], [-8.153, -6.481, 16.317], [-5.231, -11.239, 16.339], [-3.824, -8.934, 16.38], [-3.082, -2.914, 18.487], [-7.32, -5.272, 18.47], [-3.079, -7.688, 18.498], [-7.342, -10.11, 18.469], [-7.327, -0.492, 18.475], [-5.855, -2.866, 18.415], [-10.15, -5.322, 18.526], [-5.906, -7.678, 18.47], [-10.156, -10.14, 18.529], [-1.609, -0.513, 18.509], [-8.728, -2.898, 18.463], [-4.478, -5.282, 18.537], [-8.742, -7.693, 18.522], [-4.491, -10.105, 18.587], [-4.483, -0.506, 18.505], [-8.018, -4.071, 20.712], [-3.78, -6.494, 20.765], [-8.012, -8.929, 20.695], [-12.23, -11.309, 20.786], [-3.755, -1.724, 20.697], [-2.364, -4.087, 20.725], [-6.635, -6.496, 20.69], [-10.856, -8.893, 20.722], [-6.596, -11.296, 20.691], [-6.603, -1.696, 20.688], [-5.238, -4.088, 20.737], [-9.464, -6.512, 20.734], [-5.209, -8.87, 20.743], [-9.464, -11.335, 20.759], [-0.968, -1.698, 20.734]]}, "structure_relaxed_in_r2scan": {"lattice_angstrom": [[-8.496, 0.0, 0.0], [-4.248, -12.002, 0.0], [-0.565, -0.614, 39.56]], "species": ["Ge", "Ge", "Ge", "Ge", "Ge", "Ge", "Ge", "Ge", "Ge", "Ti", "Ti", "Ge", "Ti", "Ti", "Ti", "Ge", "Ge", "P", "Ti", "Ge", "Ti", "Ti", "Ti", "Ge", "Ti", "As", "Ge", "Ge", "Ge", "Ge", "Ge", "Ti", "P", "In", "P", "In", "In", "In", "P", "In", "As", "As", "In", "As", "As", "In", "In", "P", "In", "P", "In", "In", "P", "P", "In", "As", "As", "As", "As", "In", "In", "In", "In", "In", "P", "In", "P", "In", "P", "In", "P", "As", "As", "As", "As", "In", "In", "In", "In", "In", "P", "In", "P", "In", "P", "In", "P", "As", "As", "As", "As", "In", "In", "In", "In", "In", "P", "In", "P", "In", "P", "In", "P", "In", "In", "In", "As", "In", "As", "As", "As", "In", "P", "P", "P", "P", "In", "In", "In", "In", "In", "In", "As", "In", "As", "As", "As", "Ge", "P", "Ge", "Ti", "Ge", "Ti", "Ge", "Ti", "Ti", "Ti", "Ge", "Ge", "Ge", "Ti", "Ti", "Ti", "Ge", "Ti", "Ti", "Ge", "Ge", "Ge", "Ge", "Ge", "Ge", "Ge", "Ge", "Ge", "Ge", "Ge", "Ge", "Ge", "Ge", "Ge", "Ge", "Ge", "Ge", "Ge", "Ti", "Ti", "Ti", "Ti", "Ti", "Ge", "Ge", "Ge", "Ge", "Ge", "Ti", "Ti", "Ti", "Ti", "Ti", "Ge", "Ge", "Ge", "Ge", "Ge"], "cartesian_positions_angstrom": [[-5.37, -9.487, -16.602], [-2.474, -4.665, -16.565], [-6.768, -11.859, -16.617], [-5.447, -4.72, -16.558], [-6.807, -7.082, -16.568], [-10.957, -9.46, -16.545], [-6.794, -2.218, -16.581], [-9.625, -11.98, -16.514], [-1.157, -2.283, -16.471], [-8.202, -4.698, -16.548], [-3.928, -7.103, -16.559], [-9.584, -7.109, -16.454], [-3.948, -2.254, -16.573], [-12.464, -11.895, -16.525], [-8.207, -9.46, -16.586], [-3.806, -4.199, -14.503], [-3.948, -9.655, -14.48], [-7.463, -10.708, -14.608], [-6.331, -8.442, -14.363], [-8.827, -3.501, -14.375], [-1.834, -0.84, -14.354], [-6.195, -3.38, -14.354], [-10.216, -5.8, -14.272], [-7.266, -5.966, -14.241], [-10.043, -10.719, -14.293], [-9.05, -8.251, -14.184], [-7.534, -0.962, -14.217], [-4.456, -1.399, -14.1], [-4.152, -6.937, -14.013], [-2.191, -3.011, -12.898], [-6.1, -9.965, -12.089], [-6.123, -1.365, -12.133], [-6.349, -4.081, -11.837], [-0.171, 0.006, -11.814], [-10.473, -10.812, -11.805], [-8.398, -5.81, -11.732], [-7.984, -11.764, -11.688], [-4.444, -5.882, -11.574], [-2.184, -4.622, -11.275], [-10.536, -9.14, -9.762], [-4.258, -1.456, -9.618], [-8.424, -7.515, -9.682], [-6.317, -9.119, -9.549], [-4.193, -7.558, -9.563], [-8.496, -1.446, -9.563], [-6.391, -3.055, -9.45], [-2.127, -2.985, -9.319], [-10.608, -10.441, -7.488], [-8.49, -6.036, -7.493], [-6.375, -10.522, -7.407], [-4.206, -5.999, -7.453], [-8.525, -11.934, -7.438], [-6.358, -4.563, -7.419], [-2.093, -4.552, -7.339], [-4.216, -11.914, -7.42], [-8.496, -7.501, -5.309], [-4.248, -7.501, -5.309], [-4.248, -1.5, -5.309], [-8.496, -1.5, -5.309], [-10.62, -9.049, -5.309], [-6.372, -9.049, -5.309], [-6.372, -3.048, -5.309], [-2.124, -3.048, -5.309], [-8.496, -5.954, -3.186], [-10.62, -10.502, -3.186], [-4.248, -5.954, -3.186], [-6.372, -10.502, -3.186], [-8.496, -11.955, -3.186], [-6.372, -4.501, -3.186], [-4.248, -11.955, -3.186], [-2.124, -4.501, -3.186], [-8.496, -7.501, -1.062], [-4.248, -7.501, -1.062], [-4.248, -1.5, -1.062], [-8.496, -1.5, -1.062], [-10.62, -9.049, -1.062], [-6.372, -9.049, -1.062], [-6.372, -3.048, -1.062], [-2.124, -3.048, -1.062], [-8.496, -5.954, 1.062], [-10.62, -10.502, 1.062], [-4.248, -5.954, 1.062], [-6.372, -10.502, 1.062], [-8.496, -11.955, 1.062], [-6.372, -4.501, 1.062], [-4.248, -11.955, 1.062], [-2.124, -4.501, 1.062], [-8.496, -7.501, 3.186], [-4.248, -7.501, 3.186], [-4.248, -1.5, 3.186], [-8.496, -1.5, 3.186], [-10.62, -9.049, 3.186], [-6.372, -9.049, 3.186], [-6.372, -3.048, 3.186], [-2.124, -3.048, 3.186], [-8.496, -5.954, 5.309], [-10.62, -10.502, 5.309], [-4.248, -5.954, 5.309], [-6.372, -10.502, 5.309], [-8.496, -11.955, 5.309], [-6.372, -4.501, 5.309], [-4.248, -11.955, 5.309], [-2.124, -4.501, 5.309], [-2.135, -2.99, 7.404], [-6.333, -2.949, 7.369], [-10.598, -9.082, 7.425], [-8.489, -7.534, 7.382], [-6.375, -9.075, 7.423], [-4.237, -7.546, 7.44], [-8.492, -1.448, 7.47], [-4.217, -1.408, 7.516], [-8.494, -5.883, 9.392], [-6.304, -4.537, 9.385], [-2.127, -4.478, 9.491], [-10.529, -10.532, 9.542], [-6.362, -10.43, 9.588], [-4.171, -5.999, 9.558], [-4.222, -11.879, 9.63], [-4.166, -0.014, 9.808], [-10.386, -8.907, 11.487], [-6.446, -8.797, 11.58], [-6.637, -3.342, 11.56], [-8.617, -1.472, 11.7], [-2.137, -3.414, 11.856], [-8.468, -7.048, 11.712], [-4.076, -7.364, 11.913], [-4.23, -1.618, 12.014], [-3.249, -5.566, 13.672], [-11.025, -11.298, 13.646], [-6.28, -10.167, 13.835], [-3.785, -9.3, 13.92], [-5.564, -4.398, 13.904], [-6.452, -1.713, 13.946], [-3.168, -0.473, 14.006], [-8.888, -5.532, 13.938], [-0.385, -0.432, 14.118], [-8.949, -10.212, 14.201], [-10.037, -7.816, 14.245], [-8.83, -3.014, 14.149], [-6.565, -6.732, 14.37], [-10.931, -6.482, 16.286], [-6.653, -8.887, 16.206], [-10.929, -11.257, 16.258], [-5.143, -1.693, 16.182], [-2.271, -1.702, 16.264], [-6.677, -4.079, 16.257], [-8.089, -11.37, 16.311], [-3.796, -4.016, 16.248], [-7.962, -1.694, 16.272], [-9.606, -4.147, 16.246], [-5.085, -6.486, 16.348], [-9.445, -8.912, 16.387], [-8.154, -6.459, 16.342], [-5.227, -11.224, 16.329], [-3.846, -8.943, 16.396], [-3.111, -2.904, 18.512], [-7.341, -5.275, 18.515], [-3.103, -7.7, 18.55], [-7.352, -10.1, 18.507], [-7.341, -0.502, 18.506], [-5.876, -2.861, 18.468], [-10.155, -5.299, 18.567], [-5.924, -7.688, 18.483], [-10.181, -10.132, 18.564], [-1.64, -0.505, 18.522], [-8.748, -2.902, 18.49], [-4.498, -5.276, 18.577], [-8.744, -7.679, 18.553], [-4.516, -10.114, 18.621], [-4.507, -0.504, 18.535], [-8.032, -4.084, 20.769], [-3.79, -6.487, 20.794], [-8.036, -8.91, 20.742], [-12.266, -11.31, 20.828], [-3.776, -1.713, 20.739], [-2.395, -4.073, 20.779], [-6.645, -6.511, 20.738], [-10.879, -8.889, 20.778], [-6.614, -11.3, 20.728], [-6.623, -1.694, 20.732], [-5.246, -4.093, 20.789], [-9.485, -6.502, 20.79], [-5.219, -8.887, 20.789], [-9.482, -11.336, 20.795], [-0.983, -1.707, 20.759]]}}], "notes_on_the_results": {"notes": ["at electron barriers under 0.10 eV the Fermi level is inside r²SCAN's own conduction band, whose electrons may hold the barrier up", "in 1 of its 4 cells the two crystals have mixed, so the interface isn't abrupt: the barrier there is that of the mixed layer found, and not of the contact's own crystal and face, and the interface energy includes the heat of that reaction, as far as this thin cell and short search let it go", "the search could add or remove atoms at the chemical potentials given, as if from a reservoir, and the interface energy includes what that gained; had the two crystals been their only source, with pure elements left over or the alloy's proportions shifted, the same cells would give 1.26 J/m², or less if those elements reacted in turn"]}, "run_times": ["structure search with the learned potential PET-MAD, 6 runs (126 to 189 atoms): 666 to 1,211 s each on 16 vCPUs (AMD EPYC).", "r²SCAN relaxation in our DFT code, 2 runs (126 to 179 atoms): 198 to 648 s each on 16 vCPUs (AMD EPYC).", "r²SCAN single point in our DFT code (126 atoms): 414 s on 16 vCPUs (AMD EPYC).", "r²SCAN relaxation in our DFT code, 2 runs (185 to 188 atoms): 210 to 236 s each on 60 vCPUs (AMD EPYC).", "r²SCAN single point in our DFT code, 3 runs (179 to 188 atoms): 214 to 290 s each on 60 vCPUs (AMD EPYC, Intel Xeon)."]}